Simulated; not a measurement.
{"formula": "Pb2SiO4", "space_group": "P-1", "property": "electric field gradients and quadrupole couplings", "method": {"name": "r²SCAN", "program": "dft", "known_error": "In our tests on 74 crystals, 83 quadrupole couplings of various elements lay typically 10% from the measured ones, and within 25% four times in five, though small ones can be far off."}, "notes": ["The gradients are for atoms at rest. Vzz is the tensor's principal value of largest size. A coupling is the size of eQVzz/h, for the isotope's tabulated quadrupole moment Q (Stone, IAEA, INDC(NDS)-0833, 2021). A site's number counts its element's sites in the structure's order.", "Spin–orbit coupling is left out, which can move the gradients at and beside Pb. In our tests it moved some heavy elements' by next to nothing, and Bi's in Bi₂Se₃ by over half.", "We haven't compared a gradient at Pb1, Pb2, Pb3 and Pb4 with measurement, so the known error doesn't cover it.", "The remaining notes are on the crystal's structure and ground state.", "The gap in r²SCAN is typically 20 to 30% too narrow, by our tests.", "With spin–orbit coupling a gap in r²SCAN is usually too narrow, so it needn't be nearer the real one than the gap without."], "caution": "Some of these results are doubtful; see the notes after them.", "values": {"sites": {"Pb1": {"Vzz_1e21_V_per_m2": -41.5, "asymmetry": 0.19}, "Pb2": {"Vzz_1e21_V_per_m2": -40.6, "asymmetry": 0.45}, "Pb3": {"Vzz_1e21_V_per_m2": -36.5, "asymmetry": 0.89}, "Pb4": {"Vzz_1e21_V_per_m2": -45.4, "asymmetry": 0.05}, "Si1": {"Vzz_1e21_V_per_m2": 2.82, "asymmetry": 0.83}, "Si2": {"Vzz_1e21_V_per_m2": 2.48, "asymmetry": 0.85}, "O1": {"Vzz_1e21_V_per_m2": 4.22, "asymmetry": 0.33, "Vzz_axis": "towards a neighbouring Si", "isotope": "17O", "quadrupole_coupling_size_MHz": 2.61, "highest_NQR_line_MHz": 0.768}, "O2": {"Vzz_1e21_V_per_m2": 1.55, "asymmetry": 0.58, "Vzz_axis": "towards a neighbouring Pb", "isotope": "17O", "quadrupole_coupling_size_MHz": 0.958, "highest_NQR_line_MHz": 0.272}, "O3": {"Vzz_1e21_V_per_m2": 8.82, "asymmetry": 0.12, "Vzz_axis": "at 18° to its shortest bond (to Si)", "isotope": "17O", "quadrupole_coupling_size_MHz": 5.46, "highest_NQR_line_MHz": 1.63}, "O4": {"Vzz_1e21_V_per_m2": 4.47, "asymmetry": 0.6, "Vzz_axis": "towards a neighbouring Si", "isotope": "17O", "quadrupole_coupling_size_MHz": 2.77, "highest_NQR_line_MHz": 0.783}, "O5": {"Vzz_1e21_V_per_m2": 4.93, "asymmetry": 0.6, "Vzz_axis": "at 13° to its shortest bond (to Si)", "isotope": "17O", "quadrupole_coupling_size_MHz": 3.05, "highest_NQR_line_MHz": 0.863}, "O6": {"Vzz_1e21_V_per_m2": 1.62, "asymmetry": 0.9, "Vzz_axis": "at 18° to its shortest bond (to Pb)", "isotope": "17O", "quadrupole_coupling_size_MHz": 1.0, "highest_NQR_line_MHz": 0.269}, "O7": {"Vzz_1e21_V_per_m2": 4.51, "asymmetry": 0.3, "Vzz_axis": "at 15° to its shortest bond (to Si)", "isotope": "17O", "quadrupole_coupling_size_MHz": 2.79, "highest_NQR_line_MHz": 0.823}, "O8": {"Vzz_1e21_V_per_m2": 9.29, "asymmetry": 0.06, "Vzz_axis": "towards a neighbouring Si", "isotope": "17O", "quadrupole_coupling_size_MHz": 5.75, "highest_NQR_line_MHz": 1.72}}}, "structure": {"cell": {"a": 7.189, "b": 7.227, "c": 9.975, "alpha": 88.61, "beta": 77.73, "gamma": 63.57}, "sites": [["Pb", "2i", 0.1536, 0.2644, 0.1899], ["Pb", "2i", 0.2352, 0.0058, 0.5365], ["Pb", "2i", 0.2572, 0.4954, 0.4831], ["Pb", "2i", 0.3166, 0.2055, 0.8144], ["Si", "2i", 0.2237, 0.7414, 0.1566], ["Si", "2i", 0.3479, 0.6879, 0.8356], ["O", "2i", 0.0145, 0.7272, 0.2443], ["O", "2i", 0.0999, 0.3121, 0.4149], ["O", "2i", 0.2114, 0.773, 0.9943], ["O", "2i", 0.2122, 0.6222, 0.7526], ["O", "2i", 0.2636, 0.9198, 0.2225], ["O", "2i", 0.3992, 0.1911, 0.5872], ["O", "2i", 0.4152, 0.8559, 0.7582], ["O", "2i", 0.432, 0.5187, 0.1575]], "relaxed_in": "r²SCAN", "starting_structure": "a calculated one from the Materials Cloud three-dimensional crystals database, as copied in the data set Massive Atomic Diversity"}, "ground_state": {"method": "r²SCAN", "program": "dft", "energy_above_hull_meV_per_atom": 0, "magnetic_order": "none"}, "notes_on_the_results": {"notes": ["By Löwdin's projections, O3's p orbital along the axis of Vzz holds 1.59 electrons, and the two across it 1.81 each on average; O5's p orbital along the axis of Vzz holds 1.61 electrons, and the two across it 1.76 each on average; O8's p orbital along the axis of Vzz holds 1.59 electrons, and the two across it 1.82 each on average. These counts move charge from anions to cations, so they compare only between sites with like neighbours, and to about 0.03 electron. In our tests such counts followed large changes of a gradient, but not always those of about 10%.", "Where the asymmetry is near 1, Vzz's sign and axis say little."]}, "run_times": {"this_property": ["r²SCAN single point with electric field gradients (28 atoms, 90 k-points): 24 s on 16 vCPUs (AMD EPYC).", "r²SCAN single point (28 atoms, 90 k-points): 29 s on 16 vCPUs (AMD EPYC).", "Together these used 14 vCPU-minutes."]}}